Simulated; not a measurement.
{"formula": "Ni9Al2Sb", "space_group": "P4/mmm", "property": "magnetocrystalline anisotropy and orbital moments", "method": {"name": "r²SCAN with spin–orbit coupling, in the projected form, by second variation, summed by tetrahedra, without the spins' canting", "program": "dft", "known_error": "On 20 ferromagnetic metals in our tests, given their measured structures and orders, it had the measured easy direction for 16 and the anisotropy constant within a factor of two for 10, but another order can reverse its sign. r²SCAN has no unique form for spins that can tilt. On 60 random magnets with small cells, in the DFT code but with smearing, older PAW data and coarser k-meshes, the spin–orbit part in its multicollinear form, which we trust less, differed from the projected form's by a median of 21%, and had the other sign for 6."}, "notes": ["The anisotropy is for 0 K, and includes the dipolar energy. We haven't tested the orbital moments against measurements."], "caution": "The crystal's structure or ground state is in some doubt; see the notes after the results.", "values": {"anisotropy_constant_MJ_per_m3": -0.1, "anisotropy_energy_meV_per_magnetic_atom": -0.011, "easy_plane_at_right_angles_to": "c", "direction_is_clear_of_the_k_point_error": true, "orbital_moments_μB": {"spins along c": {"Ni2": 0.021, "Ni3": 0.016, "Ni4": 0.019}, "spins along a": {"Ni2": 0.019, "Ni3": 0.027, "Ni4": 0.012}}}, "structure": {"cell": {"a": 3.589, "c": 10.705}, "sites": [["Ni", "1a", 0, 0, 0], ["Ni", "2e", 0, 0.5, 0.5], ["Ni", "2g", 0, 0, 0.3376], ["Ni", "4i", 0, 0.5, 0.1772], ["Al", "2h", 0.5, 0.5, 0.3404], ["Sb", "1c", 0.5, 0.5, 0]], "relaxed_in": "r²SCAN", "starting_structure": "a calculated one from the Alexandria database"}, "ground_state": {"method": "r²SCAN", "program": "dft", "energy_above_hull_meV_per_atom": 7, "magnetic_order": "antiferromagnetic", "kind_of_order_is_decided_in_this_method": false}, "notes_on_the_results": {"notes": ["In the calculated order, spins are parallel out to 3.59 Å, and opposed in all of the Ni4–Ni4 pairs at 3.79 Å and in none of the Ni2–Ni4 pairs at 4.29 Å. An element's sites are numbered as they come in the structure. The real crystal's pattern can be another.", "Spin–orbit coupling is added to the collinear state by second variation. In r²SCAN the spin moments within atomic spheres are Ni2 ±0.35, Ni3 ±0.37, Ni4 ±0.23, Al ±0.03 μB.", "The spins lie in the plane at right angles to c. Along c they cost 0.0111 meV per magnetic atom more, so K = −0.103 MJ/m³, to within about 0.020 from the k-points and how they are summed.", "In meV per magnetic atom, the energy along a less that along c is made of −0.0054 from spin–orbit coupling in second variation with smearing, −0.0044 from removing the smearing and −0.0013 from the dipolar fields between the atoms (without a sample's shape). Half the change in each element's spin–orbit energy is Ni −0.0038, Al +0.0000, Sb −0.0020. That splits what two elements cause together equally between them, and would add up to the first part if second order were exact. The shares leave out what removing the smearing adds, so they are at best a rough guide to which element causes the anisotropy.", "Orbital moments are means over a site's atoms, projected on orthogonalised (Löwdin) atomic orbitals, in second variation, and positive where parallel to the atom's spin.", "The dipolar part is summed over the spin density of the run without spin–orbit coupling. It leaves out each atom's field on itself, taking an atom to be all the points that lie nearest to it.", "In its projected form, r²SCAN sees the spin density only along the direction that is being tested, so a tilt of the spins away from that direction has no exchange field. Symmetry lets the spins cant when they lie along some of these directions. The projected form leaves out the energy of that canting, which can exceed the whole anisotropy, and reverse its sign.", "The finest k-mesh has 1,296 points. The directions' energies are summed on it by tetrahedra, which have no smearing but converge more slowly with the k-mesh. The density, the spin and orbital moments and the elements' shares have a Gaussian smearing of 0.1 eV. The PAW data and the cutoff, of 528 eV, are the defaults of the DFT code.", "The remaining notes are on the crystal's structure and ground state.", "The magnetic order is undecided, since the lowest states are too close to rank with confidence. DFT often gives a metal weak moments that the real one lacks, so this one's may not be real."]}, "run_times": {"this_property": ["r²SCAN single point (24 atoms, 162 k-points, spin-polarised): 42 s on 8 vCPUs (Intel Xeon).", "NumPy and SciPy, dipolar sum over the spin density: 13 s on 8 vCPUs (Intel Xeon).", "r²SCAN single point with force-theorem magnetic anisotropy, continued from the converged state, 2 runs (24 atoms, 162 k-points, spin-polarised): 2.0 min and 7.2 min (1,296-point k-mesh for the non-self-consistent bands) on 8 vCPUs (Intel Xeon).", "Together these used 81 vCPU-minutes."]}}